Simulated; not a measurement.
{"formula": "Rb6OBr4", "space_group": "R-3c", "property": "band gap under pressure", "method": {"name": "r²SCAN+rVV10, from cells of slightly less and more volume with the shape and atoms relaxed, at 0 K", "program": "dft", "known_error": "In our tests of r²SCAN on nine mostly stiff crystals without moments, the gap's dE/d ln V was on average 1.0 eV from the measured one and its dE/dP 7 meV per GPa, though a soft crystal's error per GPa can be many times that."}, "notes": ["The remaining notes are on the crystal's structure and ground state.", "The gap in r²SCAN+rVV10 is typically 20 to 30% too narrow, by our tests."], "values": {"gap_slope_with_pressure_meV_per_GPa": 125, "gap_slope_with_log_volume_eV": -1.85, "least_direct_gap_slope_with_log_volume_eV": -1.85, "hydrostatic_bulk_modulus_GPa": 14.8}, "structure": {"cell": {"a": 12.864, "c": 16.465}, "sites": [["Rb", "36f", 0.0253, 0.1823, 0.4041], ["O", "6b", 0, 0, 0], ["Br", "6a", 0, 0, 0.25], ["Br", "18e", 0.3711, 0, 0.25]], "relaxed_in": "r²SCAN+rVV10", "starting_structure": "a measured one from the Crystallography Open Database"}, "ground_state": {"method": "r²SCAN+rVV10", "program": "dft", "energy_above_hull_meV_per_atom": 0, "band_gap_eV": 1.98, "magnetic_order": "none"}, "notes_on_the_results": {"notes": ["With 2% less and more volume (steps of 0.02 in ln V), and the shape and atoms relaxed, the pressure changes by +0.31 and −0.28 GPa, which is a bulk modulus of 14.8 GPa. Each 1% of volume changes a by 0.39% and c by 0.21%.", "The r²SCAN+rVV10 gap changes by +39 meV when squeezed and by −35 meV when stretched, so dE/d ln V is −1.85 eV and dE/dP is 124.5 meV per GPa.", "The gap stays direct, so the least direct gap has nearly the same slope."]}, "run_times": {"this_property": ["r²SCAN+rVV10 relaxation in a fixed cell, 5 runs (22 atoms, 54 k-points): from 12 s (1 step) to 20 s (3 steps) on 16 vCPUs (AMD EPYC), summing to 71 s.", "r²SCAN+rVV10 single point with band energies, 3 runs (22 atoms, 3×3×3 k-mesh, bands at 8 k-points): 7 to 15 s each on 16 vCPUs (AMD EPYC), summing to 32 s.", "Together these used 27 vCPU-minutes."]}}